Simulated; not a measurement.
{"formula": "BiFeO3", "space_group": "R3c", "property": "dielectric response", "method": {"name": "PBEsol+U (U = 3.5 eV on Fe) perturbation theory, at 0 K, in its magnetic order", "program": "dft", "known_error": "In our tests of PBEsol on magnetic insulators, nearly all with a U, the electronic permittivity was typically 17% above the measured one (17 crystals, whose mean errors ran from 5 to 40%), and the static one typically 15% off, mostly too high, and at worst by about 43% (19, many measured at room temperature)."}, "notes": ["The indices and the reflectance, at normal incidence, hold well below the gap and above the vibrations, and the polarisability is by Clausius and Mossotti's relation. A single permittivity is a mean over directions, and the single index and the reflectance follow from the mean electronic permittivity. The principal indices are listed lowest first, and the birefringence is their spread.", "Tensors have x along a and y in the plane of a and b, and a Born tensor is that of the atom at its site's listed position, with a row for each direction of the field.", "The listed frequencies are harmonic, at Γ and transverse, with each degenerate set given once. Stability away from Γ wasn't calculated.", "The static permittivity is for a cell that keeps its shape, so it leaves out any part from a piezoelectric strain.", "The values leave out spin–orbit coupling.", "The remaining notes are on the crystal's structure and ground state.", "In our tests on oxides, the gap in r²SCAN with a U missed measured ones by 0.5 eV on average, and was about as often too wide as too narrow.", "r²SCAN+U can choose the wrong magnetic order, or give one to a crystal that really has none."], "values": {"static_permittivity": 44.8, "electronic_permittivity": 8.37, "ionic_permittivity": 36.4, "refractive_index": 2.89, "principal_refractive_indices": [2.767, 2.954, 2.954], "birefringence": 0.187, "reflectance_below_the_gap": 0.236, "electronic_polarisability_Å3_per_formula_unit": 10.5, "static_permittivity_tensor": [[52.4, 0, 0], [0, 52.4, 0], [0, 0, 29.6]], "electronic_permittivity_tensor": [[8.73, 0, 0], [0, 8.73, 0], [0, 0, 7.66]], "born_charges_e": [{"site": "Bi", "mean": 4.77, "tensor": [[4.98, -0.16, 0], [0.16, 4.98, 0], [0, 0, 4.34]]}, {"site": "Fe", "mean": 4.08, "tensor": [[4.28, -0.12, 0], [0.12, 4.28, 0], [0, 0, 3.66]]}, {"site": "O", "mean": -2.95, "tensor": [[-2.7, -0.21, 0.64], [0, -3.48, -0.2], [0.69, -0.3, -2.67]]}], "infrared_active_frequencies_cm-1": [86, 142, 161, 243, 245, 258, 265, 291, 326, 362, 416, 494, 507], "permittivity_that_each_adds": [5.14, 11.5, 2.28, 2.77, 1.61, 8.44, 0.13, 3.28, 0.14, 0.11, 0.21, 0.63, 0.14], "other_optical_frequencies_cm-1": [107, 266, 298, 449, 620], "highest_polar_longitudinal_frequency_cm-1": 575}, "measured": ["The measured static permittivity is 55, in the basal plane, at room temperature, by infrared reflectivity, on a single crystal (Lu et al., arXiv:0906.2867, 2009).", "The measured refractive index is 2.836, for light of 800 nm polarised in the basal plane, by spectroscopic ellipsometry, on a film (Kumar et al., arXiv:0801.1626, 2008).", "The measured birefringence is about 0.34, optically negative, for light of 550 nm, at 24 °C, from an oblique cut's birefringence, on a single-domain crystal (Rivera and Schmid, Ferroelectrics, 1997).", "A static permittivity can change greatly with temperature where a phonon is soft.", "An index that is measured with visible or near-infrared light lies above its long-wavelength limit, and the more so the nearer the light is to the gap.", "Measured: highest zone-centre phonon 598.84 cm⁻¹ (R3c, E mode, highest Raman-active mode).", "Measured: highest zone-centre phonon 525 cm⁻¹ (rhombohedral R3c, bulk sample, E mode, Raman spectroscopy).", "Measured on BiFeO3 (rhombohedral perovskite, R3c): refractive index 2.6 (at 445 nm, 298 K, approximate peak value, sol-gel film on Si, trace Bi2Fe4O9, spectroscopic ellipsometry).", "Measured on BiFeO3 (perovskite, R3c): refractive index 3.22 (at 600 nm, polycrystalline film with some voids, graded-index fit, spectroscopic ellipsometry).", "Measured on BiFeO3 (R3c): refractive index 3.22 (at 600 nm, 298 K, polycrystalline film, graded-index model, spectroscopic ellipsometry).", "Measured: static permittivity 30 (intrinsic, GHz range, approximate).", "Measured: static permittivity 40 (300 K, at 9.4 GHz)."], "structure": {"cell": {"a": 5.586, "c": 13.906}, "sites": [["Bi", "6a", 0, 0, 0], ["Fe", "6a", 0, 0, 0.2207], ["O", "18b", 0.1094, 0.352, 0.2854]], "relaxed_in": "r²SCAN+U (U = 2.5 eV on Fe)", "starting_structure": "a measured one from the Crystallography Open Database"}, "ground_state": {"method": "r²SCAN+U", "program": "dft", "energy_above_hull_meV_per_atom": 4, "magnetic_order": "antiferromagnetic"}, "notes_on_the_results": {"notes": ["Perturbation theory here doesn't take r²SCAN+U with spin, so the crystal was relaxed again in PBEsol+U, with a U of 3.5 eV on Fe. These results are for that crystal, and the structure that is given is the one from which it began. The new cell is 1.5% smaller, and its gap on the k-mesh is 2.02 eV.", "Of the 36.4 that the ions add to the mean permittivity, 11.5 comes from the vibration at 142 cm⁻¹ (kinetic energy 39% Bi, 35% O and 27% Fe), 8.44 from that at 258 cm⁻¹ (67% O and 33% Fe) and 5.14 from that at 86 cm⁻¹ (89% Bi). The polar vibrations' mean frequency, weighted by what each adds and taken over inverse squares, is 151 cm⁻¹.", "The lowest optical vibration's kinetic energy is 89% Bi, and the highest one's 99% O."]}, "run_times": {"this_property": ["PBEsol+U single point, 2 runs (10 atoms, spin-polarised): 5 s (4×4×4 k-mesh) and 19 s (7×7×7 k-mesh) on 4 vCPUs (AMD EPYC).", "PBEsol+U relaxation (10 atoms, 4×4×4 k-mesh, spin-polarised, 8 steps): 42 s on 4 vCPUs (AMD EPYC).", "PBEsol+U single point with band energies, 3 runs (10 atoms, 7×7×7 k-mesh, spin-polarised): from 11 s (bands at 91 k-points) to 16 s (bands at 117 k-points) on 16 vCPUs (AMD EPYC), summing to 38 s.", "PBEsol+U single point with band energies (10 atoms, 7×7×7 k-mesh, bands at 19 k-points, spin-polarised): 25 s on 4 vCPUs (AMD EPYC).", "PBEsol+U DFPT Γ-point phonons, permittivity and Born charges with their ground state (10 atoms, 5×5×5 k-mesh, 6×6×6 k-mesh for the field's response in a reduced basis, spin-polarised): 3.6 min on 16 vCPUs (AMD EPYC).", "Together these used 73 vCPU-minutes."]}}